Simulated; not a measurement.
{"formula": "Cs4SrSn3Se9", "space_group": "R3", "property": "orbital make-up of the electronic states", "method": {"name": "r²SCAN+rVV10, with Löwdin's projections of the states", "program": "our DFT code", "known_error": "In our tests on 61 crystals, our DFT code and VASP agreed within 0.05 eV on a centre and 1 point on a share nine times in ten, but another choice of orbitals often changes a share by 10 to 60% of itself, and typically moves a centre by 0.1 eV, or by 0.3 for an early metal's d and 0.7 for a metal's p."}, "notes": ["Our DFT code projects the states on free atoms' orbitals, made orthogonal by Löwdin's method, and our own script averages over energy, so counts and shares are approximate.", "A shell's centre is the mean energy of the middle 80% of its filled states, over all its element's atoms, and its marks are the means around their 10% and 90% points. Its count includes its share of the bonds, so a formally empty shell has one too.", "Energies are from the valence-band top, and states are counted down to −17 eV. A shell may have gaps between its marks, so its centre is a mean and needn't be a level. Weight in a distant band can pull a mark far out, and the centre too.", "The shares of the highest filled and the lowest empty state are means over any states that are degenerate with them. Those within 0.3 eV can differ, since a flatter band nearby can outweigh that state.", "The rest of the states lies in shells that aren't named, such as most elements' outer s, or in no orbital, as between the atoms. Most metals' empty p shells aren't projected on, so their neighbours' counts and shares take in part of that weight.", "The empty d shell of Sr is projected on for the shares, and not for the counts.", "The empty d shell of Cs isn't projected on, so the other atoms' shares take in part of that weight.", "The d shell of Sr is wide enough to take in part of the neighbours' states, so its weight in the filled states can be too high.", "These states are calculated without spin–orbit coupling, which would split Cs 5p, Se 4p and Sn 5p.", "The remaining notes are on the crystal's structure and ground state.", "The gap in r²SCAN+rVV10 is typically 20 to 30% too narrow, by our tests."], "structure": {"cell": {"a": 14.534, "c": 9.732}, "sites": [["Cs", "3a", 0, 0, 0], ["Cs", "9b", 0.0043, 0.5614, 0.3191], ["Sr", "3a", 0, 0, 0.4622], ["Sn", "9b", 0.0149, 0.4426, 0.9172], ["Se", "9b", 0.0268, 0.4331, 0.6545], ["Se", "9b", 0.0312, 0.8372, 0.2918], ["Se", "9b", 0.1719, 0.0545, 0.6874]], "relaxed_in": "r²SCAN+rVV10", "starting_structure": "a measured one from the Crystallography Open Database"}, "values": {"filled_shells": {"Cs 5p": {"electrons_per_atom": 6.0, "centre_eV": -7.84, "lower_mark_eV": -8.2, "upper_mark_eV": -7.6}, "Sn 5s": {"electrons_per_atom": 1.2, "centre_eV": -7.54, "lower_mark_eV": -12.8, "upper_mark_eV": -5.5}, "Sn 5p": {"electrons_per_atom": 2.1, "centre_eV": null, "lower_mark_eV": null, "upper_mark_eV": -1.7}, "Se 4p": {"electrons_per_atom": 4.8, "centre_eV": -1.34, "lower_mark_eV": -4.0, "upper_mark_eV": -0.2}}, "shares_within_0.3_eV_of_the_valence_band_top_percent": {"Se 4p": 95, "Sn 5p": 1, "Sr 4d": 1, "the rest": 3}, "shares_within_0.3_eV_of_the_conduction_band_bottom_percent": {"Se 4p": 49, "Sn 5s": 30, "Sr 4d": 3, "Sn 5p": 2, "the rest": 15}, "shares_of_the_highest_filled_state_percent": {"Se 4p": 96, "Sn 5p": 1, "the rest": 3}, "shares_of_the_lowest_empty_state_percent": {"Se 4p": 40, "Sn 5s": 21, "Sn 5p": 1, "the rest": 38}}, "ground_state": {"method": "r²SCAN+rVV10", "program": "our DFT code", "energy_above_hull_meV_per_atom": 0, "magnetic_order": "none"}, "notes_on_the_results": {"notes": ["Part of Sn 5p lies far down, among the s bands, which pull its lower mark down to −12.0 eV, and can pull its centre too, which comes out at −4.56 eV, so neither is given as a value.", "The highest energy at which Cs 5p holds most of the states is −7.57 eV, and the next band begins 0.70 eV above that."]}, "run_times": {"this_property": ["Our DFT code, r²SCAN+rVV10 single point with density of states, 2 runs (17 atoms, 4×4×4 k-mesh, 8×8×8 k-mesh for the density of states): 2.0 to 2.2 min each on 16 vCPUs (AMD EPYC).", "Of these, the runs added for the analysis of the shells (methods run: r²SCAN+rVV10) used 35 vCPU-minutes.", "Of these, the runs added for the analysis of the band edges (methods run: r²SCAN+rVV10) used 32 vCPU-minutes.", "A calculation may also rest on runs that weren't added for it."]}}